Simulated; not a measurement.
{"title": "First ligand exchange, on hydroxylated α-Al₂O₃(0001), with 15.3 bridging OH per nm²: Si₂H₆ binds at O–H and loses SiH₃ as SiH₄", "sort": "first ligand exchange", "process": "Steps of this sort occur in a precursor's half-cycle of atomic layer deposition. These molecules and this surface are one of many combinations that were calculated for comparison, and need not be a working process.", "equation": "O–H* + Si₂H₆ → O–SiH₃* + SiH₄", "notation": "A star marks what is bound to the surface. SiH₃ is silyl.", "surface": "hydroxylated α-Al₂O₃(0001), with 15.3 bridging OH per nm²", "molecules": ["Si₂H₆, disilane", "SiH₄, silane"], "series": [{"series": "on several surfaces: Si₂H₆ binds at X–H and loses SiH₃ as SiH₄", "what_changes": "the surface", "here": "hydroxylated α-Al₂O₃(0001), with 15.3 bridging OH per nm²"}, {"series": "on hydroxylated α-Al₂O₃(0001), with 15.3 bridging OH per nm²: SiH₃L binds at O–H and loses L as HL", "what_changes": "the ligand L", "here": "SiH₃"}, {"series": "on hydroxylated α-Al₂O₃(0001), with 15.3 bridging OH per nm²: a precursor of Si binds at O–H and loses SiH₃ as SiH₄", "what_changes": "the rest of the precursor", "here": "Si₂H₆"}], "method": {"slab": "The slab was cut from the bulk crystal, with 4 Al–O₃–Al layers, of which the lowest is held. Each outer Al was replaced by three H. Its back is bare and relaxed. The cell has r²SCAN+rVV10's own lattice constants. For this record DFT relaxed all but the 35 held atoms of the slab's 154 (Al₄₉H₂₁O₈₄), in a periodic cell of 12.58 by 12.58 Å at 120° (1.37 nm²) that is 25 Å high.", "dft": "Plane-wave PAW DFT in our DFT code, with a cutoff of 540 eV (around which the plane waves fade out), the Γ point alone, Gaussian smearing of 0.01 eV and a dipole correction. Each gas is one molecule in a box, at the same cutoff. Structures were converged on r²SCAN+rVV10's own forces, to 0.03 eV/Å unless a doubt says otherwise, by our optimiser, in which a learned potential only chooses the next point. Each energy is then a single point with a search for lower electronic states, magnetic ones included. The values in HSE06-D3(BJ), rev-vdW-DF2, RPBE and ωB97M-V are such single points on r²SCAN+rVV10's structures, and not those methods' own minima or saddles. RPBE has no dispersion term, so can put a state that dispersion binds, as it does a large adsorbed molecule, far too high.", "search": "Paths were searched with the potential PET-MAD (PET-MAD-S 1.6, learned from r²SCAN without spin), with D3(BJ) added. From 9 choices of reacting atoms it relaxed 224 poses with the bonds half made, tried to climb from 39 of them to saddles, and drove the bonds from 20 other starts, and found 47 paths, repeats included. The choices were of these sorts: at an OH bonded to two Al, with that group's own hydrogen; at an OH bonded to two Al, with the proton of a neighbour, an OH bonded to two Al. A second learned potential made 165 further searches for saddles and relaxed 200 poses of the adsorbed gas. The path that is given began as the second potential's proposal. 7 of the lowest paths were then tried in DFT. The record gives one that runs downhill from the gas if there is one, and otherwise the lowest, preferring those without side reactions. Each saddle has a negative curvature in DFT, and was followed down on both sides. A lower path, or another reaction altogether, may exist. Any barrier between the gas and the path's start wasn't searched for in DFT.", "zero_point_terms": "They are harmonic, from the vibrations of 15 atoms at and around the reacting bonds, with all the others held. Each is for r²SCAN+rVV10's own states, and needn't suit a method whose value is between others.", "warnings": "The optimiser's points go through the program's interface for dynamics, which can warn of a trajectory's energy whenever the search jumps to an unrelated structure. A real change of electronic state at a given structure shows against its single point, and is then listed as a doubt."}, "known_errors": ["This sort of step missed our check against measurements. Against 4 measured apparent activation energies, of silanes with silica's OH and of water with Al–CH₃, with zero-point terms added, r²SCAN+rVV10 was off by 0.27 eV on average (31% of their mean size), and too low in 2. On the same structures the error was 0.26 eV (30%) in HSE06-D3(BJ), 0.28 eV (33%) in rev-vdW-DF2, 0.48 eV (56%) in RPBE. Of 5 differences over 0.3 eV between those cases, r²SCAN+rVV10 had the right sign in 3, and was off by 0.45 eV (55%) on average. One reference was measured in supercritical CO₂, and one is our slope through two measured rates. No barrier of a metal precursor, or on a nitride, was checked. As a rough test of energies, one molecule's ligand exchanges in r²SCAN+rVV10 released this share of a whole cycle's measured heat, which includes the film's condensation: 72% for Al₂O₃.", "In 97 random steps of this kind, searched with one potential, a second search with twice the tries found a path more than 0.1 eV lower, or one with no barrier, in 16, where barriers averaged 0.9 eV. Three slower ones hadn't ended, and neither search can find a mechanism that wasn't among its routes.", "On our structures, mostly of non-metals, VASP's single points repeated 133 of r²SCAN+rVV10's barriers to 0.008 eV on average (1% of their mean size), and 159 reaction energies to 0.012 eV (1%). A finer k-mesh moved such values by under 0.01 eV on average (under 1%), and by 0.17 eV at most.", "Energies are electronic ones, extrapolated to no smearing, with no zero-point, thermal or entropy terms and no spin–orbit coupling. They hold for this slab and coverage, and the slab's size wasn't varied for this case."], "doubts": ["Some of these results are doubtful; see the notes after them."], "reacting_bonds": {"site_and_mechanism": "at an OH bonded to two Al, with the proton of a neighbour, an OH bonded to two Al", "bonds_to_form": ["H134–Si159", "Si155–O128"], "bonds_to_break": ["O113–H134", "Si155–Si159"]}, "outcome": "Two saddles were found on the path.", "values": [{"quantity": "barrier", "definition": "The energy of saddle 1 less that of the path's start. It's the path's largest rise from a minimum to a later saddle.", "eV": {"r²SCAN+rVV10": 1.51, "HSE06-D3(BJ)": 1.42, "rev-vdW-DF2": 1.49, "RPBE": 1.92, "ωB97M-V": 1.51}, "agreement": "The slab's 4 methods with dispersion span 0.09 eV, or 6% of r²SCAN+rVV10's value.", "zero_point_term_to_add_eV": {"r²SCAN+rVV10": -0.05}}, {"quantity": "saddle's energy from the gas", "definition": "The energy of saddle 1 less that of the reactants apart. It's negative where the saddle lies below the gas's level.", "eV": {"r²SCAN+rVV10": 1.12, "HSE06-D3(BJ)": 0.91, "rev-vdW-DF2": 1.13, "RPBE": 2.16, "ωB97M-V": 1.07}, "agreement": "The slab's 4 methods with dispersion agree on the sign, and span 0.22 eV, or 20% of r²SCAN+rVV10's value. RPBE, without dispersion, has the same sign as r²SCAN+rVV10.", "zero_point_term_to_add_eV": {"r²SCAN+rVV10": -0.01}}, {"quantity": "reverse barrier", "definition": "The energy of saddle 1 less that of the path's end. It's the largest such rise on the way back from the path's end.", "eV": {"r²SCAN+rVV10": 0.82, "HSE06-D3(BJ)": 0.67, "rev-vdW-DF2": 0.88, "RPBE": 0.91, "ωB97M-V": 0.9}, "agreement": "The slab's 4 methods with dispersion span 0.23 eV, or 28% of r²SCAN+rVV10's value.", "zero_point_term_to_add_eV": {"r²SCAN+rVV10": 0.03}}, {"quantity": "largest rise", "definition": "Each method's own largest rise from one state to a later one, between the reactants and the products, among the states that it calculated. In r²SCAN+rVV10 it's from the path's start to saddle 1.", "eV": {"r²SCAN+rVV10": 1.51, "HSE06-D3(BJ)": 1.42, "rev-vdW-DF2": 1.49, "RPBE": 2.16, "ωB97M-V": 1.51}, "agreement": "The slab's 4 methods with dispersion span 0.09 eV, or 6% of r²SCAN+rVV10's value.", "zero_point_term_to_add_eV": {"r²SCAN+rVV10": -0.05}}, {"quantity": "adsorption energy", "definition": "The energy of the path's start less that of the reactants apart. It's negative where the gas binds, before it reacts. Only places near the reacting sites were searched.", "eV": {"r²SCAN+rVV10": -0.38, "HSE06-D3(BJ)": -0.5, "rev-vdW-DF2": -0.36, "RPBE": 0.24, "ωB97M-V": -0.43}, "agreement": "The slab's 4 methods with dispersion agree on the sign, and span 0.14 eV, or 37% of r²SCAN+rVV10's value. RPBE, without dispersion, has the opposite sign to r²SCAN+rVV10.", "zero_point_term_to_add_eV": {"r²SCAN+rVV10": 0.04}}, {"quantity": "reaction energy", "definition": "The energy of the products apart less that of the reactants apart. It's negative where the step releases energy. The surface after was relaxed from this path's end, and may not be in its lowest form.", "eV": {"r²SCAN+rVV10": 0.63, "HSE06-D3(BJ)": 0.65, "rev-vdW-DF2": 0.55, "RPBE": 1.13, "ωB97M-V": 0.54}, "agreement": "The slab's 4 methods with dispersion agree on the sign, and span 0.11 eV, or 17% of r²SCAN+rVV10's value. RPBE, without dispersion, has the same sign as r²SCAN+rVV10.", "zero_point_term_to_add_eV": {"r²SCAN+rVV10": -0.09}}, {"quantity": "reaction energy to the lowest product found", "definition": "The same equation's energy, to the lowest product of a separate search over sites and conformers, which a learned potential proposed and DFT relaxed. No path to that product was calculated. This case's series take this value. Its route or site, before it relaxed: at an OH bonded to two Al, with the proton of a neighbour, an OH bonded to two Al. In it O114 is bonded to Si155, Al110 and Al100; O124 is bonded to H135, Al110 and Al103; H135 is bonded to O124; Si155 is bonded to H157, H158, H156 and O114.", "eV": {"r²SCAN+rVV10": -1.13, "HSE06-D3(BJ)": -1.11, "rev-vdW-DF2": -1.05, "RPBE": -0.5, "ωB97M-V": -1.24}, "agreement": "The slab's 4 methods with dispersion agree on the sign, and span 0.19 eV, or 17% of r²SCAN+rVV10's value. RPBE, without dispersion, has the same sign as r²SCAN+rVV10."}, {"quantity": "reaction energy before anything leaves", "definition": "The energy of the path's end less that of the reactants apart.", "eV": {"r²SCAN+rVV10": 0.3, "HSE06-D3(BJ)": 0.24, "rev-vdW-DF2": 0.25, "RPBE": 1.25, "ωB97M-V": 0.17}, "agreement": "The slab's 4 methods with dispersion agree on the sign, and span 0.13 eV, or 43% of r²SCAN+rVV10's value. RPBE, without dispersion, has the same sign as r²SCAN+rVV10.", "zero_point_term_to_add_eV": {"r²SCAN+rVV10": -0.05}}, {"quantity": "desorption energy of what leaves", "definition": "The energy of the products apart less that of the path's end. It includes the surface's relaxation afterwards, and no barrier to it was searched for.", "eV": {"r²SCAN+rVV10": 0.33, "HSE06-D3(BJ)": 0.41, "rev-vdW-DF2": 0.3, "RPBE": -0.12, "ωB97M-V": 0.37}, "agreement": "The slab's 4 methods with dispersion agree on the sign, and span 0.11 eV, or 33% of r²SCAN+rVV10's value. RPBE, without dispersion, has the opposite sign to r²SCAN+rVV10.", "zero_point_term_to_add_eV": {"r²SCAN+rVV10": -0.05}}], "notes": ["Where two minima follow each other on the path, the saddle between them wasn't located. They can differ in conformation or in bonding.", "No rate is given, since the barrier or the vibrations that were calculated don't support one."], "states": {"about": "All of these are r²SCAN+rVV10's, unless a key names another method. An atom's number is its place in the cell, and a bonded neighbour is any atom within about 1.3 times the sum of the covalent radii, which at a saddle can be a mere contact. Energies count from the surface before the step, with any arriving gas far away. An imaginary wavenumber is from DFT's curvature along a direction that the optimiser's model gave, so its size is a lower limit. Stiff vibrations are the harmonic ones above 1300 cm⁻¹, of the atoms around the reacting bonds alone. Bader's charges are left out where their basins were doubtful, and on a slab with covalent bonds between like atoms, where their signs can mislead. Löwdin's are on another scale, and are too positive by the electrons that their orbitals miss, as their mean shows. A slab's gap and edges are those of the whole thin slab at its k-points, surface states and underside included, so they aren't the material's own. Where a molecule has no bound empty level, its LUMO is a state of its box. The dipole is the whole cell's, and is positive where its positive end is on top.", "in_order": [{"state": "the surface before the step", "is": "a minimum", "lengths_Å": {"O113–H134": 0.96}, "stiff_vibrations_per_cm": [3615, 3836], "bonded_neighbours_Å": {"O113": "H134 0.96, Al109 1.83, Al99 1.94", "O128": "H151 0.97, Al109 1.82, Al100 1.93", "H134": "O113 0.96"}, "bader_charges_e": {"O113": -1.43, "O128": -1.5, "H134": 0.57}, "loewdin_charges_e": {"O113": -0.74, "O128": -0.76, "H134": 0.39, "mean of all atoms": 0.04}, "gap_eV": {"r²SCAN+rVV10": 5.0, "HSE06-D3(BJ)": 5.69}, "band_edges_from_the_vacuum_eV": {"r²SCAN+rVV10": {"highest_filled": -5.57, "lowest_empty": -0.57}, "HSE06-D3(BJ)": {"highest_filled": -6.32, "lowest_empty": -0.63}}, "dipole_e_Å": 0.84}, {"state": "the arriving gas", "is": "a molecule of Si₂H₆", "lengths_Å": {"Si155–Si159": 2.33}, "stiff_vibrations_per_cm": [2208, 2215, 2216, 2217, 2226, 2226], "bonded_neighbours_Å": {"Si155": "H156 1.48, H158 1.48, H157 1.48, Si159 2.33", "Si159": "H162 1.48, H160 1.48, H161 1.48, Si155 2.33"}, "loewdin_charges_e": {"Si155": 0.4, "Si159": 0.4, "mean of all atoms": 0.05}, "homo_lumo_gap_eV": {"r²SCAN+rVV10": 7.19, "HSE06-D3(BJ)": 7.47}}, {"state": "the path's start", "is": "a minimum", "energy_eV": -0.38, "lengths_Å": {"H134–Si159": 3.0, "Si155–O128": 3.38, "O113–H134": 0.96, "Si155–Si159": 2.34}, "stiff_vibrations_per_cm": [2195, 2199, 2202, 2210, 2229, 2233, 3591, 3826], "bonded_neighbours_Å": {"O113": "H134 0.96, Al109 1.82, Al99 1.93", "O128": "H151 0.97, Al109 1.83, Al100 1.95", "H134": "O113 0.96", "Si155": "H156 1.48, H158 1.49, H157 1.49, Si159 2.34", "Si159": "H161 1.48, H160 1.49, H162 1.49, Si155 2.34"}, "loewdin_charges_e": {"O113": -0.73, "O128": -0.75, "H134": 0.38, "Si155": 0.39, "Si159": 0.4, "mean of all atoms": 0.04}, "gap_eV": {"r²SCAN+rVV10": 4.84, "HSE06-D3(BJ)": 5.61}, "dipole_e_Å": 0.77}, {"state": "saddle 1", "is": "a saddle", "energy_eV": 1.12, "lengths_Å": {"H134–Si159": 2.61, "Si155–O128": 1.73, "O113–H134": 0.96, "Si155–Si159": 3.14}, "angles_deg": {"O113–H134–Si159": 131, "Si155–Si159–H134": 65, "Si159–Si155–O128": 104}, "imaginary_wavenumber_per_cm": 69, "bonded_neighbours_Å": {"O113": "H134 0.96, Al109 1.78, Al99 1.92", "O128": "H151 1.00, Si155 1.73, Al109 1.97, Al100 2.39", "H134": "O113 0.96", "Si155": "H157 1.47, H158 1.48, H156 1.50, O128 1.73", "Si159": "H162 1.51, H161 1.52, H160 1.53"}, "bader_charges_e": {"O113": -1.49, "O128": -1.56, "H134": 0.6, "Si155": 2.86, "Si159": 1.54}, "loewdin_charges_e": {"O113": -0.73, "O128": -0.66, "H134": 0.39, "Si155": 0.87, "Si159": -0.1, "mean of all atoms": 0.04}, "gap_eV": {"r²SCAN+rVV10": 3.13, "HSE06-D3(BJ)": 3.52}, "dipole_e_Å": -0.1, "other_bonds_since_the_reactants": "Al100–O128 parted"}, {"state": "intermediate 1", "is": "a minimum", "energy_eV": 1.12, "lengths_Å": {"H134–Si159": 2.67, "Si155–O128": 1.71, "O113–H134": 0.97, "Si155–Si159": 3.48}, "other_bonds_since_the_reactants": "Al100–O128 parted"}, {"state": "intermediate 2", "is": "a minimum", "energy_eV": 0.98, "lengths_Å": {"H134–Si159": 2.15, "Si155–O128": 1.71, "O113–H134": 1.05, "Si155–Si159": 3.73}, "other_bonds_since_the_reactants": "Al100–O128 parted"}, {"state": "saddle 2", "is": "a saddle", "energy_eV": 1.04, "lengths_Å": {"H134–Si159": 1.88, "Si155–O128": 1.71, "O113–H134": 1.21, "Si155–Si159": 3.72}, "angles_deg": {"O113–H134–Si159": 170, "Si155–Si159–H134": 57, "Si159–Si155–O128": 99}, "imaginary_wavenumber_per_cm": 777, "stiff_vibrations_per_cm": [1379, 2005, 2060, 2090, 2235, 2237, 2341, 2951], "bonded_neighbours_Å": {"O113": "H134 1.21, Al109 1.78, Al99 1.95", "O128": "H151 1.01, Si155 1.71, Al109 1.96, Al100 2.36", "H134": "O113 1.21, Si159 1.88", "Si155": "H157 1.46, H156 1.48, H158 1.48, O128 1.71", "Si159": "H161 1.51, H160 1.51, H162 1.52, H134 1.88"}, "bader_charges_e": {"O113": -1.52, "O128": -1.57, "H134": 0.29, "Si155": 2.92, "Si159": 1.71}, "loewdin_charges_e": {"O113": -0.79, "O128": -0.66, "H134": 0.19, "Si155": 0.93, "Si159": -0.01, "mean of all atoms": 0.04}, "gap_eV": {"r²SCAN+rVV10": 3.08, "HSE06-D3(BJ)": 3.54}, "dipole_e_Å": -0.17, "other_bonds_since_the_reactants": "Al100–O128 parted"}, {"state": "the path's end", "is": "a minimum", "energy_eV": 0.3, "lengths_Å": {"H134–Si159": 1.48, "Si155–O128": 1.7, "O113–H134": 2.95, "Si155–Si159": 4.79}, "bonded_neighbours_Å": {"O113": "Al109 1.75, Al99 1.87", "O128": "H151 1.01, Si155 1.70, Al109 1.95, Al100 2.34", "H134": "Si159 1.48", "Si155": "H157 1.46, H156 1.48, H158 1.49, O128 1.70", "Si159": "H134 1.48, H162 1.48, H160 1.48, H161 1.49"}, "bader_charges_e": {"O113": -1.63, "O128": -1.57, "H134": -0.68, "Si155": 2.93, "Si159": 2.78}, "loewdin_charges_e": {"O113": -0.91, "O128": -0.66, "H134": -0.08, "Si155": 0.95, "Si159": 0.57, "mean of all atoms": 0.04}, "gap_eV": {"r²SCAN+rVV10": 4.39, "HSE06-D3(BJ)": 5.11}, "dipole_e_Å": 0.43, "other_bonds_since_the_reactants": "Al100–O128 parted"}, {"state": "the surface after the step", "is": "a minimum", "lengths_Å": {"Si155–O128": 1.7}, "stiff_vibrations_per_cm": [1358, 2198, 2243, 2338, 2957], "bonded_neighbours_Å": {"O113": "Al109 1.75, Al99 1.87", "O128": "H151 1.01, Si155 1.70, Al109 1.96, Al100 2.33", "Si155": "H157 1.46, H156 1.48, H158 1.49, O128 1.70"}, "bader_charges_e": {"O113": -1.63, "O128": -1.57, "Si155": 2.93}, "loewdin_charges_e": {"O113": -0.91, "O128": -0.66, "Si155": 0.96, "mean of all atoms": 0.04}, "gap_eV": {"r²SCAN+rVV10": 4.37, "HSE06-D3(BJ)": 5.09}, "band_edges_from_the_vacuum_eV": {"r²SCAN+rVV10": {"highest_filled": -5.03, "lowest_empty": -0.66}, "HSE06-D3(BJ)": {"highest_filled": -5.8, "lowest_empty": -0.71}}, "dipole_e_Å": 0.57, "other_bonds_since_the_reactants": "Al100–O128 parted"}, {"state": "the leaving gas", "is": "a molecule of SiH₄", "lengths_Å": {"H134–Si159": 1.48}, "stiff_vibrations_per_cm": [2238, 2242, 2243, 2243], "bonded_neighbours_Å": {"H134": "Si159 1.48", "Si159": "H161 1.48, H134 1.48, H160 1.48, H162 1.48"}, "bader_charges_e": {"H134": -0.69, "Si159": 2.77}, "loewdin_charges_e": {"H134": -0.08, "Si159": 0.56, "mean of all atoms": 0.05}, "homo_lumo_gap_eV": {"r²SCAN+rVV10": 8.81, "HSE06-D3(BJ)": 9.02}}]}, "structures": {"about": "Positions in Å of the reacting groups and the atoms that hold them, with the vacuum along +z. The slab is periodic in its plane, so two bonded atoms may be printed a cell apart. The minima and saddles are r²SCAN+rVV10's.", "the path's start": "Al99 2.70 0.52 11.38; Al100 1.79 5.19 11.39; Al109 3.57 3.13 11.72; O113 2.45 2.00 12.60; O128 3.17 4.65 12.65; H134 2.84 1.70 13.43; H151 3.93 5.27 12.65; Si155 3.64 5.64 15.85; H156 4.90 5.76 15.08; H157 2.64 6.59 15.28; H158 3.90 6.08 17.25; Si159 2.81 3.45 15.86; H160 3.78 2.51 15.22; H161 1.51 3.34 15.17; H162 2.63 3.00 17.27", "saddle 1": "Al99 2.69 0.50 11.41; Al100 1.71 5.22 11.31; Al109 3.61 3.07 11.71; O113 2.45 2.02 12.56; O128 3.40 4.64 12.89; H134 2.43 1.89 13.51; H151 4.19 5.21 12.66; Si155 3.38 4.66 14.62; H156 4.68 5.35 14.86; H157 2.38 5.61 15.15; H158 3.56 3.31 15.19; Si159 0.89 2.90 15.37; H160 1.57 1.53 15.21; H161 -0.53 2.43 15.63; H162 1.36 3.24 16.76", "saddle 2": "Al99 2.67 0.53 11.43; Al100 1.74 5.24 11.28; Al109 3.59 3.04 11.72; O113 2.38 2.06 12.60; O128 3.43 4.65 12.82; H134 2.67 1.75 13.72; H151 4.30 5.13 12.64; Si155 3.18 4.74 14.51; H156 3.20 6.17 14.88; H157 1.91 4.11 14.87; H158 4.35 4.08 15.13; Si159 3.40 1.11 15.33; H160 3.28 -0.37 15.58; H161 3.20 1.69 16.71; H162 4.91 1.24 15.18", "the path's end": "Al99 2.64 0.58 11.48; Al100 1.74 5.24 11.28; Al109 3.55 3.01 11.73; O113 2.34 2.07 12.57; O128 3.42 4.64 12.80; H134 2.79 0.67 15.12; H151 4.29 5.13 12.64; Si155 3.12 4.63 14.47; H156 3.40 5.99 14.97; H157 1.77 4.18 14.81; H158 4.13 3.72 15.06; Si159 4.07 0.06 15.57; H160 4.17 -1.37 15.19; H161 4.12 0.12 17.05; H162 5.24 0.81 15.06"}, "notes_on_the_results": {"doubts": ["Another proposed path, which might be lower, came to nothing in DFT. The path has a hump, at which no saddle was found."]}, "run_times": ["search for the step's paths with the learned potential PET-MAD and D3(BJ) (162 atoms): 9,909 s on 16 vCPUs (Intel Xeon).", "first guesses at the step's saddles with the learned potential PET-MAD and D3(BJ) (162 atoms): 541 s on 16 vCPUs (AMD EPYC).", "searches for saddles and their ends with a learned potential, and not DFT, 3 runs (162 atoms): 38 to 420 s each on one shared H100.", "turning groups about their bonds, with no energies: 3 s on 4 vCPUs (AMD EPYC).", "relaxations with a learned potential, and not DFT, 2 runs (157 to 162 atoms): 34 to 43 s each on one shared H100.", "checks of the proposed structures with the learned potential PET-MAD and D3(BJ), 2 runs (162 atoms): 35 to 199 s each on 8 vCPUs (AMD EPYC, Intel Xeon).", "r²SCAN+rVV10 relaxation in our DFT code, with the learned potential PET-MAD choosing the steps, 10 runs (154 to 162 atoms): 34 to 101 s each on 16 vCPUs (AMD EPYC).", "r²SCAN+rVV10 single point in our DFT code, with a search for lower electronic states, 16 runs (154 to 162 atoms): 48 to 93 s each on 16 vCPUs (AMD EPYC).", "r²SCAN+rVV10 relaxation of a molecule in our DFT code, with the learned potential PET-MAD choosing the steps, 3 runs (5 to 8 atoms): 24 to 44 s each on 8 vCPUs (AMD EPYC, Intel Xeon).", "r²SCAN+rVV10 single point of a molecule in our DFT code, with a search for lower electronic states, 3 runs (5 to 8 atoms): 37 to 45 s each on 8 vCPUs (AMD EPYC, Intel Xeon).", "r²SCAN+rVV10 search for saddles and their ends in our DFT code, with the learned potential PET-MAD choosing the steps (162 atoms): 5,828 s on 16 vCPUs (AMD EPYC).", "search for the lowest product with the learned potential PET-MAD and D3(BJ) (162 atoms): 447 s on 16 vCPUs (Intel Xeon).", "rev-vdW-DF2 single point in our DFT code, with a search for lower electronic states, 2 runs (154 to 157 atoms): 30 to 65 s each on 16 vCPUs (AMD EPYC).", "RPBE single point in our DFT code, with a search for lower electronic states, 2 runs (154 to 157 atoms): 27 s each on 16 vCPUs (AMD EPYC).", "HSE06-D3(BJ) single point in our DFT code, with a search for lower electronic states (157 atoms): 18 s on one H200.", "ωB97M-V single point in our DFT code, with a search for lower electronic states, 2 runs (154 to 157 atoms): 21 to 24 s each on one H200.", "rev-vdW-DF2 single point of a molecule in our DFT code, with a search for lower electronic states, 2 runs (5 to 8 atoms): 26 to 34 s each on 8 vCPUs (AMD EPYC).", "RPBE single point of a molecule in our DFT code, with a search for lower electronic states, 2 runs (5 to 8 atoms): 13 to 15 s each on 8 vCPUs (AMD EPYC).", "HSE06-D3(BJ) single point of a molecule in our DFT code, with a search for lower electronic states, 2 runs (5 to 8 atoms): 25 to 29 s each on 8 vCPUs (AMD EPYC).", "ωB97M-V single point of a molecule in our DFT code, with a search for lower electronic states, 2 runs (5 to 8 atoms): 77 to 102 s each on 8 vCPUs (AMD EPYC).", "HSE06-D3(BJ) single point in our DFT code, with a search for lower electronic states (154 atoms): 18 s on one H100.", "rev-vdW-DF2 single points on 5 structures in our DFT code, with a search for lower electronic states (162 atoms): 275 s on 16 vCPUs (AMD EPYC).", "RPBE single points on 5 structures in our DFT code, with a search for lower electronic states (162 atoms): 222 s on 16 vCPUs (AMD EPYC).", "HSE06-D3(BJ) single points on 5 structures in our DFT code, with a search for lower electronic states (162 atoms): 60 s on one H200.", "ωB97M-V single points on 5 structures in our DFT code, with a search for lower electronic states (162 atoms): 136 s on one H200.", "r²SCAN+rVV10 force constants by finite differences in our DFT code, 6 runs (154 to 162 atoms): 349 to 957 s each on 16 vCPUs (AMD EPYC).", "r²SCAN+rVV10 force constants by finite differences in our DFT code, 2 runs (5 to 8 atoms): 127 to 181 s each on 8 vCPUs (AMD EPYC)."]}